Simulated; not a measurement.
{"formula": "BaCo2(PO4)2", "space_group": "R-3", "property": "lattice thermal conductivity", "of": {"temperature_K": 600}, "method": {"name": "the phonons' Boltzmann equation with three-phonon, four-phonon and isotope scattering but none by spins, and wave-like tunnelling between branches, on forces from r²SCAN+U", "program": "The DFT code, phono3py 4.13 and FourPhonon 1.3, with our own scripts for the force constants", "known_error": "In our test of r²SCAN near 300 K on 7 crystals with such strongly damped phonons, it was typically a factor of 1.4 from the measured value, and mostly too low. None of those was a metal or a magnet, or held hydrogen."}, "notes": ["The conductivity is a mean over directions, for the perfect lattice as it is at 0 K, whether or not that survives to this temperature.", "The force constants were fitted to the forces in 108 randomly displaced supercells, with Born charges found by perturbation theory with PBEsol+U, on the crystal as relaxed in that, with a U of 3.32 eV on Co.", "The forces are those of the ferromagnetic state that was calculated, at 0 K. Heat that the spins carry is left out, and so is their scattering of phonons. That scattering would lower the lattice's part, above all where the spins are disordered. In our test at 300 K, MnF₂, MnO and MnTe, and NiO and Fe₂O₃ with a U, came out at 0.7 to 1.4 times their measured conductivities, but Cr₂O₃ at 3.4 times.", "The strongest bonds set the cubic forces' share, which says little of a loosely held atom.", "The carriers' medians are weighted by the heat that each mode carries, and that of the free path needn't be the product of the other two. These medians follow whichever modes still carry the heat, so more scattering can raise them.", "The carriers' speed along a direction is only its part that way, and the figures that name no direction are of the mean.", "Branches are counted from the lowest at each wavevector.", "The phonons' mesh has 729 wavevectors, and a listed mode's share of the heat is that of all its equivalent wavevectors together. The modes nearest Γ also stand for the longer waves that the mesh misses, so their shares, and those of the lowest frequencies, depend on the mesh. The four-phonon rates are sampled at random, so the lifetime and share of a mode that is scattered mostly that way can be far off.", "Tunnelling between branches is in the conductivity, and is left out of the shares of the heat and of the medians.", "An element's sites are numbered in the order in which the structure lists them.", "The heat capacity and the diffusivity too are the vibrations' alone.", "Wavevectors q are in the reciprocal axes of the conventional cell.", "The remaining notes are on the crystal's structure and ground state.", "In our tests on oxides, the gap in r²SCAN with a U missed measured ones by 0.5 eV on average, and was about as often too wide as too narrow.", "r²SCAN+U can choose the wrong magnetic order, or give one to a crystal that really has none."], "caution": "Some of these results are doubtful; see the notes after them.", "values": {"conductivity_W_per_m_K": 2.1, "conductivity_by_axis_W_per_m_K": {"a": 2.6, "b": 2.6, "c": 1.2}, "isotopically_pure_conductivity_W_per_m_K": 2.1, "conductivity_in_100_nm_grains_W_per_m_K": 1.9, "conductivity_by_axis_within_one_100_nm_grain_W_per_m_K": {"a": 2.3, "b": 2.3, "c": 1.1}, "frequency_below_which_heat_is_carried_in_100_nm_grains_cm-1": {"50%": 84, "90%": 346}, "percent_of_heat_by_the_lowest_three_branches_in_100_nm_grains": 52, "lattice_thermal_diffusivity_mm2_per_s": 0.71, "isochoric_heat_capacity_MJ_per_m3_K": 2.99, "heat_carriers": {"median_free_path_nm": 6.0, "median_speed_km_per_s": 2.7, "median_lifetime_ps": 2.6, "percent_of_heat_capacity_that_carries_half_the_heat": 1.3}, "heat_carriers_along_the_best_direction": {"median_speed_km_per_s": 2.2, "median_lifetime_ps": 2.2, "percent_of_heat_capacity_that_carries_half_the_heat": 0.79}, "heat_carriers_along_the_worst_direction": {"median_speed_km_per_s": 1.9, "median_lifetime_ps": 4.8, "percent_of_heat_capacity_that_carries_half_the_heat": 0.32}, "frequency_below_which_heat_is_carried_cm-1": {"50%": 64, "90%": 280}, "percent_of_heat_by_frequency_cm-1": {"0 to 100": 61, "100 to 200": 23, "200 to 300": 7, "300 to 400": 2, "400 to 500": 0, "500 to 600": 1, "600 to 700": 0, "700 to 800": 0, "800 to 900": 0, "900 to 1000": 3, "over 1000": 3}, "percent_of_heat_by_branch": {"1": 17, "2": 18, "3": 23, "4": 3, "5": 6, "6": 8, "7 to 39": 25}, "modes_that_carry_the_most_heat": [{"branch": 3, "at": "q = (1/9, 0, 0)", "equivalent_wavevectors": 6, "frequency_cm-1": 55, "speed_km_per_s": 5.6, "lifetime_ps": 7.5, "percent_of_heat": 6.2}, {"branch": 2, "at": "q = (1/9, 0, 0)", "equivalent_wavevectors": 6, "frequency_cm-1": 33, "speed_km_per_s": 3.5, "lifetime_ps": 12, "percent_of_heat": 3.9}, {"branch": 3, "at": "q = (1/9, 0, 1/3)", "equivalent_wavevectors": 6, "frequency_cm-1": 57, "speed_km_per_s": 5.2, "lifetime_ps": 6.1, "percent_of_heat": 3.5}, {"branch": 3, "at": "q = (0, 1/9, 1/3)", "equivalent_wavevectors": 6, "frequency_cm-1": 60, "speed_km_per_s": 5.2, "lifetime_ps": 5.1, "percent_of_heat": 3.0}, {"branch": 2, "at": "q = (0, 1/9, 1/3)", "equivalent_wavevectors": 6, "frequency_cm-1": 33, "speed_km_per_s": 3.2, "lifetime_ps": 13, "percent_of_heat": 2.8}, {"branch": 3, "at": "q = (0, 0, 1/3)", "equivalent_wavevectors": 2, "frequency_cm-1": 20, "speed_km_per_s": 4.0, "lifetime_ps": 38, "percent_of_heat": 2.6}, {"branch": 1, "at": "q = (1/9, 0, 0)", "equivalent_wavevectors": 6, "frequency_cm-1": 27, "speed_km_per_s": 3.0, "lifetime_ps": 8.3, "percent_of_heat": 2.0}, {"branch": 2, "at": "q = (1/9, 0, 1/3)", "equivalent_wavevectors": 6, "frequency_cm-1": 37, "speed_km_per_s": 3.5, "lifetime_ps": 7.0, "percent_of_heat": 1.8}], "heat_capacity_weighted_anharmonic_linewidth_percent_of_frequency": 4.3, "cubic_forces_at_classical_thermal_displacements_percent_of_harmonic": 19, "four_phonon_percent_of_heat_carrying_phonons_scattering": 16, "tunnelling_percent_of_conductivity": 19}, "structure": {"cell": {"a": 4.86, "c": 23.267}, "sites": [["Ba", "3a", 0, 0, 0], ["Co", "6c", 0, 0, 0.1703], ["P", "6c", 0, 0, 0.4256], ["O", "6c", 0, 0, 0.3605], ["O", "18f", 0.0116, 0.309, 0.5526]], "relaxed_in": "r²SCAN+U (U = 2.3 eV on Co)", "starting_structure": "a calculated one from the Materials Project"}, "ground_state": {"method": "r²SCAN+U", "program": "dft", "energy_above_hull_meV_per_atom": 0, "magnetic_order": "ferromagnetic", "kind_of_order_is_decided_in_this_method": false}, "notes_on_the_results": {"notes": ["Those differ slightly, which adds to the error of any difference between the runs, and can by itself fail a check.", "The conductivity would be 20% higher without four-phonon scattering, and 1% lower in the relaxation-time approximation.", "Our own correction for the longest sound waves, which phono3py's mesh samples poorly, gives 10% of the conductivity.", "The grains' walls are taken to scatter every phonon. The conductivity in grains includes 0.41 W/(m K) of tunnelling, which was calculated again with the walls' scattering added to the modes' widths. The values by axis within one grain include tunnelling.", "Tunnelling isn't calculated again for the mean values without four-phonon scattering and with one isotope of each element, but is held at 0.41 W/(m K).", "By the fitted force constants, the lowest optical mode at Γ is 86 cm⁻¹, moving the atoms mostly perpendicular to c, with 66% of its kinetic energy on Ba, 17% on Co and 12% on O (12% on O2); and the lowest mode of the waves that double the cell, at q = (0, 0, 3/2), is 60 cm⁻¹, moving the atoms mostly perpendicular to c, with 90% of its kinetic energy on Ba. A mode can be low because its atoms are heavy, so these shares needn't show which atom is held most loosely.", "At 600 K its phonons are strongly damped. Heat then also shifts their frequencies, which is left out, and can change the value by a third or more.", "A separate calculation of its harmonic spectrum, by frozen waves, found no imaginary mode at its own wavevectors.", "The remaining notes are on the crystal's structure and ground state.", "The crystal's relaxation began in space group P-1 with 13 atoms in the primitive cell, and ended within 0.03 Å of the higher symmetry of space group R-3.", "The magnetic order is undecided, since the lowest states are too close to rank with confidence."]}, "run_times": {"this_property": ["Drawing of randomly displaced supercells: 2 s on 4 vCPUs (Intel Xeon).", "r²SCAN+U single point, 102 runs (spin-polarised): from 9 s (39 atoms, 2×2×2 k-mesh) to 4.3 min (65 atoms, 2×2×2 k-mesh) on 16 vCPUs, summing to 55 min.", "r²SCAN+U single point, 10 runs (39 atoms, 6 k-points, spin-polarised): 65 s to 3.5 min each on 4 vCPUs (Intel Xeon), summing to 15 min.", "PBEsol+U single point (13 atoms, 64 k-points, spin-polarised): 13 s on 4 vCPUs (Intel Xeon).", "PBEsol+U search for the lowest filling of the orbitals, 2 runs (13 atoms, 25 k-points, spin-polarised, light settings): 6 s to 2.9 min each on 4 vCPUs (Intel Xeon).", "PBEsol+U single point, 6 runs (13 atoms, spin-polarised): from 8 s (32 k-points, light settings) to 86 s (64 k-points) on 4 vCPUs (Intel Xeon), summing to 3.2 min.", "PBEsol+U relaxation (13 atoms, 64 k-points, spin-polarised, 6 steps): 18 s on 4 vCPUs (Intel Xeon).", "PBEsol+U single point with band energies, 2 runs (13 atoms, 256 k-points, spin-polarised): 12 s (bands at 70 k-points) and 13 s (bands at 45 k-points) on 16 vCPUs (Intel Xeon).", "PBEsol+U DFPT permittivity and Born charges with their ground state (13 atoms, 108 k-points, further k-points of its own for the field's response, spin-polarised): 52 s on 16 vCPUs (AMD EPYC).", "phono3py and FourPhonon, phonon Boltzmann transport with three-phonon scattering and randomly sampled four-phonon processes, after a fit of force constants to given forces (13 atoms, 729 three-phonon q-points): 5.6 min on 16 vCPUs (AMD EPYC).", "Together these used 18 vCPU-hours."]}}